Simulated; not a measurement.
{"title": "On InF₃(01-12), one In atom takes 1 CO", "sort": "ligand addition", "process": "A model of a step in thermal atomic layer etching. Materials and reagents are varied systematically, so this pair needn't be a known or workable etch.", "surface": "InF₃(01-12). The reacting atom is one of the top In atoms, chosen for its low coordination. It starts with 6 F as neighbours, of which no F is terminal.", "notation": "Each energy is that of its equation's right side less the left, so it's negative where energy is released. What isn't in square brackets is a gas.", "series": [{"series": "On fluorides and fluorinated surfaces, a metal atom takes 1 CO", "what_changes": "the surface", "here": "InF₃(01-12)"}, {"series": "On InF₃(01-12), one In atom takes 1 of a neutral base", "what_changes": "the ligand", "here": "CO"}, {"series": "On InF₃(01-12), one In atom takes one CO after another", "what_changes": "their number", "here": 1}], "method": {"slab": "The slab was cut from the crystal, at r²SCAN+rVV10's lattice, as a stoichiometric and nonpolar one whose ending the learned potential PET-MAD chose. Both its sides were relaxed in r²SCAN+rVV10 before its lowest atoms were held. As it relaxed, the face rebuilt itself, so that its top octahedra share edges in pairs, and none has a terminal F. For this record DFT relaxed all but the 24 held atoms of the slab's 96 (In₂₄F₇₂), in a periodic cell of 11.46 by 11.74 Å at 61° (1.17 nm²) that is 30 Å high.", "dft": "Plane-wave PAW DFT in our DFT code, with a cutoff of 570 eV (around which the plane waves fade out), the Γ point alone, Gaussian smearing of 0.02 eV and a dipole correction. Each gas is one molecule in a box, at the same cutoff. Structures were converged on r²SCAN+rVV10's own forces, to 0.03 eV/Å unless a doubt says otherwise, by our optimiser, in which a learned potential only chooses the next point. Each energy is then a single point with a search for lower electronic states, magnetic ones included. The values in HSE06-D3(BJ), rev-vdW-DF2, RPBE and ωB97M-V are such single points on r²SCAN+rVV10's structures, and not those methods' own minima or saddles. RPBE has no dispersion term, so can put a state that dispersion binds, as it does a large adsorbed molecule, far too high.", "search": "Each changed surface was searched with the potential PET-MAD-S 1.6, learned from r²SCAN without spin, with D3(BJ) added, in 144 to 480 relaxations from random starts, short hot dynamics, ligands placed anew and hops of anions. Only forms in which every ligand is whole and bonded to the reacting atom, and no other metal atom has moved by over 1.6 Å, were counted. Those counts include a deeper search, from new starts and with more moves of anions, for the surface without its In atom and 3 F. The vacancy was also searched without the limit on moves, which found nothing over 0.1 eV below the given form. More starts were then made from these states' forms and their relatives' (with other ligands, or more or fewer, on this slab or a like one), and most were first relaxed and ranked with a second learned potential. Such a start led DFT to the given form of [the surface without its In atom and 3 F]. This record's counts and times leave out that ranking, and the starts that weren't kept. Molecules' shapes and spins were searched with the learned potential OrbMol-v2. DFT relaxed the lowest one or few of each, and its own lowest is given. A lower form may exist.", "crystal": "The bulk crystal is InF₃ in the space group R-3c, relaxed in r²SCAN+rVV10, with a 5×5×5 mesh of k-points."}, "known_errors": ["This sort of step hasn't been checked against measurements on surfaces.", "A search with twice the effort and another seed led DFT to a form of one of the changed surfaces over 0.1 eV lower in 11 of 46 repeated cases (by up to 1.33 eV). Those repeats were made without any deeper search. On halides, slabs with 1.5 to 2.1 times the atoms changed 12 cases' energies by 0.076 eV on average (2.1% of their mean size), and by at most 0.22. VASP, on the same structures and where it found the same total moments, changed 26 cases' energies by 0.035 eV on average (1.3% of their mean size), and by at most 0.18. A finer k-mesh changed 24 cases' energies by 0.007 eV on average (0.2% of their mean size), and by at most 0.08.", "With two or more ligands on the atom, one search alone can miss a far lower form. ", "Molecules and crystals passed our check of the changes between like cases, against measured or tabulated enthalpies, which include the vibrations that these energies lack. r²SCAN+rVV10's mean errors, with their shares of the enthalpies' mean size, were 0.17 eV (5%) for 19 sublimations of halides, 0.10 eV (9%) for 13 gaseous dimers and adducts, 0.31 eV (33%) for 9 gas reactions that each exchange two to four F for Cl (half of it from InF₃ alone) and 0.33 eV (35%) for 4 reactions that form gaseous acetylacetonates. In the first two groups its values mostly lie above the enthalpies. On r²SCAN+rVV10's structures the four shares were 4, 8, 50 and 52% in HSE06-D3(BJ); 11, 10, 39 and 46% in rev-vdW-DF2; 43, 42, 41 and 53% in RPBE; 4, 5, 35 and 24% in ωB97M-V.", "Energies are electronic ones, extrapolated to no smearing, with no zero-point, thermal or entropy terms and no spin–orbit coupling. They hold for this slab and coverage, and the slab's size wasn't varied for this case.", "These are differences between minima. No barrier was calculated, nor any decomposition of the ligands, and each gas is the one written molecule, though some would condense or form larger ones."], "values": [{"quantity": "energy to take up the last ligand", "definition": "[the starting surface] + CO → [the surface with 1 CO on its In atom]", "eV": {"r²SCAN+rVV10": -0.32, "HSE06-D3(BJ)": -0.25, "rev-vdW-DF2": -0.24, "RPBE": 0.07, "ωB97M-V": -0.25}, "agreement": "The 4 methods with dispersion agree on the sign, and span 0.08 eV, or 25% of r²SCAN+rVV10's value. RPBE, without dispersion, has the opposite sign to r²SCAN+rVV10."}, {"quantity": "energy for the atom to leave with its ligands", "definition": "[the surface with 1 CO on its In atom] → [the surface without its In atom and 3 F] + InF₃(CO)", "eV": {"r²SCAN+rVV10": 4.62, "HSE06-D3(BJ)": 4.15, "rev-vdW-DF2": 3.63, "RPBE": 2.11, "ωB97M-V": 4.44}, "agreement": "The 4 methods with dispersion agree on the sign, and span 0.99 eV, or 21% of r²SCAN+rVV10's value. RPBE, without dispersion, has the same sign as r²SCAN+rVV10."}, {"quantity": "energy for the atom to leave as its plain halide", "definition": "[the starting surface] → [the surface without its In atom and 3 F] + InF₃", "eV": {"r²SCAN+rVV10": 4.86, "HSE06-D3(BJ)": 4.41, "rev-vdW-DF2": 3.85, "RPBE": 2.49, "ωB97M-V": 4.68}, "agreement": "The 4 methods with dispersion agree on the sign, and span 1.01 eV, or 21% of r²SCAN+rVV10's value. RPBE, without dispersion, has the same sign as r²SCAN+rVV10."}, {"quantity": "energy of the whole removal from this site", "definition": "[the starting surface] + CO → [the surface without its In atom and 3 F] + InF₃(CO)", "eV": {"r²SCAN+rVV10": 4.3, "HSE06-D3(BJ)": 3.91, "rev-vdW-DF2": 3.39, "RPBE": 2.18, "ωB97M-V": 4.19}, "agreement": "The 4 methods with dispersion agree on the sign, and span 0.91 eV, or 21% of r²SCAN+rVV10's value. RPBE, without dispersion, has the same sign as r²SCAN+rVV10."}, {"quantity": "energy of the whole removal from the bulk crystal", "definition": "[one In atom's share of the bulk crystal] + CO → InF₃(CO)", "eV": {"r²SCAN+rVV10": 3.11, "HSE06-D3(BJ)": 2.83, "rev-vdW-DF2": 2.48, "RPBE": 1.64, "ωB97M-V": 3.02}, "agreement": "The 4 methods with dispersion agree on the sign, and span 0.63 eV, or 20% of r²SCAN+rVV10's value. RPBE, without dispersion, has the same sign as r²SCAN+rVV10."}], "states": {"about": "All of these are r²SCAN+rVV10's, unless a key names another method. An atom's number is its place in the cell, and a bonded neighbour is any atom within about 1.3 times the sum of the covalent radii. A slab's gap and edges are those of the whole thin slab at its k-points, surface states and underside included, so they aren't the material's own. Where a molecule has no bound empty level, its LUMO is a state of its box. The dipole is the whole cell's, and is positive where its positive end is on top. Numbers differ from state to state. Positions are those of the reacting atom, its ligands and their bonded neighbours, or of the atoms around a vacancy, with the vacuum along +z.", "each": [{"state": "the starting surface", "formula": "In₂₄F₇₂", "bonded_neighbours_Å": {"In22": "F41 2.08, F42 2.08, F74 2.09, F86 2.09, F88 2.10, F91 2.13"}, "bonds_that_tie_it_to_the_surface_Å": {"In22": [2.08, 2.08, 2.09, 2.09, 2.1, 2.13]}, "bader_charges_e": {"In22": 2.23}, "gap_eV": {"r²SCAN+rVV10": 4.75, "HSE06-D3(BJ)": 6.19}, "band_edges_from_the_vacuum_eV": {"r²SCAN+rVV10": {"highest_filled": -9.62, "lowest_empty": -4.87}, "HSE06-D3(BJ)": {"highest_filled": -10.73, "lowest_empty": -4.55}}, "dipole_e_Å": -0.01, "positions_Å": "In22 2.01 -0.08 14.93; F41 0.46 1.10 15.64; F42 1.37 0.62 13.08; F74 3.32 1.38 15.64; F86 3.42 -1.03 13.72; F88 0.45 -1.48 14.90; F91 3.22 -1.28 16.20"}, {"state": "the surface with 1 CO on its In atom", "formula": "In₂₄COF₇₂", "other_starts_relaxed_by_dft_lie_higher_by_eV": [0.07], "bonded_neighbours_Å": {"In22": "F74 2.09, F86 2.10, F88 2.10, F41 2.11, F42 2.11, F91 2.22, C97 2.55"}, "bonds_that_tie_it_to_the_surface_Å": {"In22": [2.09, 2.1, 2.1, 2.11, 2.11, 2.22]}, "ligands'_bonds_to_metal_atoms_Å": ["CO: C97–In22 2.55"], "rise_from_its_starting_place_Å": 0.12, "bader_charges_e": {"In22": 2.22, "C97": 1.23, "sum over the ligands": 0.07}, "gap_eV": {"r²SCAN+rVV10": 4.77, "HSE06-D3(BJ)": 6.19}, "band_edges_from_the_vacuum_eV": {"r²SCAN+rVV10": {"highest_filled": -9.28, "lowest_empty": -4.51}, "HSE06-D3(BJ)": {"highest_filled": -10.39, "lowest_empty": -4.19}}, "dipole_e_Å": 0.21, "positions_Å": "In22 2.01 -0.13 15.05; F41 0.37 1.11 15.55; F42 1.40 0.55 13.15; F74 3.31 1.39 15.66; F86 3.32 -1.11 13.76; F88 0.45 -1.54 14.98; F91 3.48 -1.30 16.23; C97 1.47 -0.30 17.54; O98 1.28 -0.40 18.64"}, {"state": "CO", "formula": "CO", "bader_charges_e": {"C1": 1.21}}, {"state": "the surface without its In atom and 3 F", "formula": "In₂₃F₆₉", "other_starts_relaxed_by_dft_lie_higher_by_eV": [0.22, 0.49, 0.71, 0.75], "bonded_neighbours_Å": {"F41": "In21 2.05, In8 2.10", "In21": "F40 1.93, F34 2.05, F41 2.05, F81 2.09, F69 2.09", "F40": "In21 1.93", "F84": "In9 2.07, In23 2.17", "F72": "In20 2.10, In17 2.14", "In23": "F59 2.07, F75 2.09, F68 2.10, F87 2.10, F74 2.15, F84 2.17", "F87": "In23 2.10, In9 2.14", "In9": "F84 2.07, F77 2.09, F82 2.10, F88 2.10, F43 2.10, F87 2.14"}, "gap_eV": {"r²SCAN+rVV10": 3.93, "HSE06-D3(BJ)": 5.39}, "dipole_e_Å": -0.36, "positions_Å": "In9 -5.19 -0.58 14.92; In21 -0.12 1.24 14.42; In23 -7.16 -3.26 14.96; F40 -0.06 1.31 16.34; F41 1.30 0.51 13.12; F72 3.00 3.24 15.85; F84 -6.94 -1.30 14.07; F87 -6.02 -2.05 16.24"}, {"state": "InF₃(CO)", "formula": "InCOF₃", "bonded_neighbours_Å": {"In1": "F3 1.94, F2 1.94, F4 1.94, C5 2.50"}, "bader_charges_e": {"In1": 2.04, "F2": -0.71, "F3": -0.71, "F4": -0.71, "C5": 1.22}, "homo_lumo_gap_eV": {"r²SCAN+rVV10": 5.36, "HSE06-D3(BJ)": 7.06}, "positions_Å": "In1 8.09 9.31 7.37; F2 6.39 9.19 6.45; F3 8.32 10.61 8.78; F4 9.65 8.46 6.59; C5 7.60 7.42 8.92; O6 7.38 6.56 9.61"}, {"state": "InF₃", "formula": "InF₃", "bonded_neighbours_Å": {"In1": "F4 1.92, F3 1.92, F2 1.92"}, "bader_charges_e": {"In1": 2.05, "F4": -0.68}}]}, "run_times": ["r²SCAN+rVV10 relaxation in our DFT code, with the learned potential PET-MAD choosing the steps, 13 runs (92 to 98 atoms): 27 to 180 s each on 16 vCPUs (AMD EPYC, AMD EPYC 9755, Intel Xeon).", "r²SCAN+rVV10 single point in our DFT code, with a search for lower electronic states, 13 runs (92 to 98 atoms): 34 to 137 s each on 16 vCPUs (AMD EPYC, AMD EPYC 9755, Intel Xeon, Intel Xeon 6975P-C).", "search for low forms with the learned potential PET-MAD and D3(BJ), 5 runs (92 to 98 atoms): 1,181 to 2,732 s each on 16 vCPUs (AMD EPYC).", "search for low forms with the learned potential PET-MAD and D3(BJ) (96 atoms): 1,426 s on 32 vCPUs (AMD EPYC).", "rev-vdW-DF2 single point in our DFT code, with a search for lower electronic states, 4 runs (92 to 98 atoms): 29 to 84 s each on 16 vCPUs (AMD EPYC, AMD EPYC 9755, Intel Xeon).", "RPBE single point in our DFT code, with a search for lower electronic states, 4 runs (92 to 98 atoms): 19 to 54 s each on 16 vCPUs (AMD EPYC, AMD EPYC 9755).", "HSE06-D3(BJ) single point in our DFT code, with a search for lower electronic states, 2 runs (92 to 96 atoms): 15 s each on one H200.", "ωB97M-V single point in our DFT code, with a search for lower electronic states, 2 runs (92 to 96 atoms): 20 to 52 s each on one H200.", "HSE06-D3(BJ) single point in our DFT code, with a search for lower electronic states (98 atoms): 173 s on 16 vCPUs (AMD EPYC).", "ωB97M-V single point in our DFT code, with a search for lower electronic states (98 atoms): 447 s on 16 vCPUs (AMD EPYC).", "search for a molecule's low forms with the learned potential OrbMol-v2, 3 runs (3 to 6 atoms): 7 to 20 s each on 8 vCPUs (AMD EPYC).", "r²SCAN+rVV10 relaxation of a molecule in our DFT code, with the learned potential OrbMol-v2 choosing the steps, 3 runs (2 to 6 atoms): 11 to 30 s each on 16 vCPUs (AMD EPYC, Intel Xeon).", "r²SCAN+rVV10 single point of a molecule in our DFT code, with a search for lower electronic states, 3 runs (2 to 6 atoms): 34 to 120 s each on 8 vCPUs (AMD EPYC, Intel Xeon).", "rev-vdW-DF2 single point of a molecule in our DFT code, with a search for lower electronic states, 3 runs (2 to 6 atoms): 18 to 35 s each on 8 vCPUs (AMD EPYC, Intel Xeon).", "RPBE single point of a molecule in our DFT code, with a search for lower electronic states, 3 runs (2 to 6 atoms): 11 to 20 s each on 8 vCPUs (AMD EPYC, Intel Xeon).", "HSE06-D3(BJ) single point of a molecule in our DFT code, with a search for lower electronic states, 2 runs (2 to 4 atoms): 18 to 23 s each on 8 vCPUs (AMD EPYC).", "ωB97M-V single point of a molecule in our DFT code, with a search for lower electronic states, 2 runs (2 to 4 atoms): 58 to 92 s each on 8 vCPUs (AMD EPYC).", "HSE06-D3(BJ) single point in our DFT code, with a search for lower electronic states (92 atoms): 12 s on one H100.", "ωB97M-V single point in our DFT code, with a search for lower electronic states (92 atoms): 25 s on one H100.", "HSE06-D3(BJ) single point of a molecule in our DFT code, with a search for lower electronic states (6 atoms): 41 s on 16 vCPUs (Intel Xeon).", "ωB97M-V single point of a molecule in our DFT code, with a search for lower electronic states (6 atoms): 69 s on 16 vCPUs (AMD EPYC).", "r²SCAN+rVV10 single point of the bulk crystal in our DFT code, with a search for lower electronic states (8 atoms): 4 s on 16 vCPUs (AMD EPYC).", "rev-vdW-DF2 single point of the bulk crystal in our DFT code, with a search for lower electronic states (8 atoms): 5 s on 16 vCPUs (AMD EPYC).", "RPBE single point of the bulk crystal in our DFT code, with a search for lower electronic states (8 atoms): 4 s on 16 vCPUs (AMD EPYC).", "HSE06-D3(BJ) single point of the bulk crystal in our DFT code, with a search for lower electronic states (8 atoms): 83 s on 16 vCPUs (AMD EPYC).", "ωB97M-V single point of the bulk crystal in our DFT code, with a search for lower electronic states (8 atoms): 22 s on one H200."]}